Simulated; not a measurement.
{"formula": "AgPt2Se4", "space_group": "P2/m", "property": "band gap under pressure", "method": {"name": "r²SCAN, from cells of slightly less and more volume with the shape and atoms relaxed, at 0 K", "program": "dft", "known_error": "In our tests of r²SCAN on nine mostly stiff crystals without moments, the gap's dE/d ln V was on average 1.0 eV from the measured one and its dE/dP 7 meV per GPa, though a soft crystal's error per GPa can be many times that."}, "notes": ["The slopes leave out spin–orbit coupling, which can change them.", "The remaining notes are on the crystal's structure and ground state.", "r²SCAN puts Cu's and Ag's filled d levels too high, so such a compound's gap is typically 0.6 to 1.1 eV too narrow, and can close."], "caution": "Some of these results are doubtful; see the notes after them.", "structure": {"cell": {"a": 6.568, "b": 7.5, "c": 7.164, "beta": 117.54}, "sites": [["Ag", "2m", 0.2319, 0, 0.4165], ["Pt", "1b", 0, 0.5, 0], ["Pt", "1h", 0.5, 0.5, 0.5], ["Pt", "2j", 0.5, 0.2556, 0], ["Se", "2m", 0.2475, 0, 0.7858], ["Se", "2n", 0.2268, 0.5, 0.7938], ["Se", "4o", 0.3003, 0.2781, 0.2257]], "relaxed_in": "r²SCAN", "starting_structure": "a calculated one, made by putting other elements into a structure from the Materials Project or the Crystallography Open Database and relaxing it with the learned potential PET-OMat"}, "values": {"gap_slope_with_pressure_meV_per_GPa": 13.1, "gap_slope_with_log_volume_eV": -1.0, "least_direct_gap_slope_with_log_volume_eV": -2.0, "hydrostatic_bulk_modulus_GPa": 75.9}, "ground_state": {"method": "r²SCAN", "program": "dft", "energy_above_hull_meV_per_atom": 21, "band_gap_eV": 0.19, "band_gap_with_spin_orbit_eV": 0.22, "magnetic_order": "none"}, "notes_on_the_results": {"notes": ["With 1% less and more volume (steps of 0.01 in ln V), and the shape and atoms relaxed, the pressure changes by +0.78 and −0.74 GPa, which is a bulk modulus of 75.9 GPa. Each 1% of volume changes a by 0.34%, b by 0.31% and c by 0.32%, and the angles too.", "The r²SCAN gap changes by +10 meV when squeezed and by −10 meV when stretched, so dE/d ln V is −1.00 eV and dE/dP is 13.1 meV per GPa.", "The least direct gap changes by +20 meV when squeezed and by −20 meV when stretched, so its dE/d ln V is −2.00 eV and its dE/dP is 26.3 meV per GPa.", "A slope of under 1 eV in the volume is within the method's error, so even its sign is unsure."]}, "run_times": {"this_property": ["r²SCAN relaxation in a fixed cell, 7 runs (14 atoms, 144 k-points): from 14 s (1 step) to 34 s (4 steps) on 16 vCPUs, summing to 3.0 min.", "r²SCAN single point with band energies, 3 runs (14 atoms, 72 k-points, bands at 122 k-points): 16 to 22 s each on 16 vCPUs (AMD EPYC), summing to 59 s.", "Together these used 64 vCPU-minutes."]}}